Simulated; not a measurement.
{"film": "amorphous In–Ga–Zn oxide (In:Ga:Zn = 1:3:6)", "defect": "an oxygen vacancy", "method": "Plane-wave PAW DFT in VASP 6.6.1, with the potentials In_d, Ga_d_GW, Zn, O and H, at 450 eV, in a periodic amorphous cell of about 72 metal atoms, made self-consistent at the one k-point (¼, ¼, ¼). Each run begins with a rough one in PBEsol, which in a charged cell gives a BRMIX warning, as it starts from neutral atoms. Every run is a single point at a structure that r²SCAN relaxed in our DFT code, in a cell that a learned potential had quenched. A defect's structure is a minimum from a search about one site. It needn't be the lowest there, nor its charge the stable one. The cell has one defect for about 100 O, and a uniform background cancels any charge. Its O are matched to the perfect film's by the least movement, which also names any vacant site, and a distance from the defect is from the nearest of that site and its H. r²SCAN and LAK are meta-GGAs, and HSE06 is a screened hybrid. A quadrupole coupling, as NMR sees it, is C_Q = eQV_zz/h, where V_zz is the largest principal value in size of the electric field gradient at the nucleus, with the atoms at rest and no spin. η is that tensor's asymmetry, from 0 to 1, and near 1 the sign of C_Q means little. Q is 2.85783 for ²H, −25.58 for ¹⁷O, 772 for ¹¹⁵In, 107 for ⁷¹Ga and 122 for ⁶⁷Zn, in mb (Pyykkö, Mol. Phys. 116, 1328, 2018), the last good to 8%. The cores are frozen, so their polarisation is left out. The atoms described are any H, any hydroxyl's O, the nearest metal to any H on metal and, where electrons are trapped, the nearby metal or pair of metals whose spheres gain most s electrons in r²SCAN. Beside an H, those must also match the metals that hold the electrons in our DFT code. If that leaves no O or no metal, the most changed one is added, which is that within 4 Å whose 1s level the defect moves most, up or down. In, Ga and Zn count as bonded to O within 2.65, 2.35 and 2.5 Å, and to H within 2.45, 2.2 and 2.25, and H to O within 1.3.", "film's_making": "The film is modelled by 8 cubic, periodic and stoichiometric cells of 154 atoms, with no surface and no hydrogen of their own. A learned potential cooled each from a melt, at 10 K/ps from 1,900 to 700 K, at no pressure. r²SCAN relaxed the cells to zero pressure, though a cube keeps a shear stress of about 1 GPa, and aged them: it put a vacancy (neutral, and +2) or a proton at each O, or a hydride beside each metal atom, relaxed, undid that and relaxed again, and kept any form that was over 0.04 eV lower with no O–O or metal–metal bond. A wider search can still find lower ones. A sputtered or ALD film isn't made so, and its structure may differ.", "known_errors": "Against PySCF's r²SCAN with all electrons in 11 small molecules, the gradients at In, Ga and Zn were on average 10 to 12% too small with the usual potentials, and 2 to 4% with semicore ones, which free the next s and p shells. With either they were about 4% too small at O, and 3% too large at H. In four cells of amorphous InGaZnO₄, semicore potentials raised In's by 10%, Ga's by 9% and Zn's by 4%. No value here is corrected for that. In five defects' cells with the usual potentials, a cutoff of 600 eV or four k-points moved an element's in r²SCAN by under 1% on average. No larger cell was tried, and no second code has repeated a film.", "lab_check": "Against seven measured couplings of Zn, Ga and O in crystalline oxides and hydroxides, r²SCAN's median miss was 20%, which misses our bar of 15%, LAK's 20% and HSE06's 18%. r²SCAN's were 20 to 26% too small at three Ga, 43% at the one Zn, and up to 17% too large at three O. With semicore potentials, which we tried afterwards, its median miss was 18%. We found none at In or H, or in a film.", "series": "Quadrupole couplings: oxygen vacancies in amorphous In–Ga–Zn oxide (In:Ga:Zn = 1:3:6)", "cell": {"name": "cell 5, site 132", "atoms_with_no_defect": "In7 Ga21 Zn42 O84", "side_Å": 12.36, "film's_density_g/cm³": 5.44}, "charge": "+2", "metals_about_the_vacant_site_in_the_perfect_film": "InGaZn2", "atoms_within_4_Å_of_the_defect_or_described_below,_by_their_numbers_in_this_cell,_xyz_in_Å": "the vacant site: 0.00 0.00 0.00; O 76: -1.14 1.11 1.31; Ga 26: -0.46 -0.42 2.08; Zn 62: -1.22 -1.70 -0.72; Zn 50: -0.21 1.22 -1.90; O 121: -0.70 -0.64 -2.25; O 109: -0.97 -1.92 1.24; In 6: 2.19 0.99 0.69; O 82: 1.46 -0.60 1.96; O 150: 1.85 1.10 -1.34; Zn 54: -2.78 0.77 0.10; O 152: -2.02 1.67 -1.38; O 105: -3.09 -1.16 -0.40; Ga 12: -0.51 2.70 2.03; O 98: 1.30 2.53 1.90; O 116: 3.16 -1.30 -0.43; Zn 48: 2.50 -2.15 1.14; Zn 55: 0.43 -1.36 -3.55; O 101: -0.91 -3.61 -1.09; O 148: -0.59 -0.36 3.90", "nuclei": [{"nucleus": "¹⁷O of atom 82", "is": "the most changed O within 4 Å", "neighbours_(and_how_many_O_each_metal_has)": "Ga at 1.94 Å (4 O), Zn at 2.00 Å (5 O), Zn at 2.03 Å (4 O), In at 2.17 Å (5 O)", "from_the_defect_Å": 2.52, "in_the_perfect_film": "Zn at 1.92 Å (4 O), Zn at 1.97 Å (4 O), Ga at 2.03 Å (5 O), In at 2.23 Å (6 O)", "moved_from_there_Å": 0.26, "in_the_perfect_film_in_r²SCAN": {"C_Q_MHz": 3.1, "η": 0.5}, "C_Q_MHz": {"r²SCAN": 3.35, "LAK": 3.23, "HSE06": 3.47}, "η": {"r²SCAN": 0.45, "LAK": 0.48, "HSE06": 0.43}}, {"nucleus": "¹¹⁵In of atom 6", "is": "the most changed metal within 4 Å", "neighbours": "O at 2.06, 2.07, 2.15, 2.17 and 2.62 Å; nearest metal Ga at 2.93 Å", "from_the_defect_Å": 2.51, "in_the_perfect_film": "O at 2.09, 2.12, 2.16, 2.23, 2.25 and 2.53 Å; nearest metal Ga at 3.01 Å", "moved_from_there_Å": 0.4, "in_the_perfect_film_in_r²SCAN": {"C_Q_MHz": 273, "η": 0.77}, "C_Q_MHz": {"r²SCAN": -310, "LAK": -308, "HSE06": -330}, "η": {"r²SCAN": 0.08, "LAK": 0.08, "HSE06": 0.08}}], "other_atoms_within_4_Å": {"columns": "the atom (and its neighbours), its distance from the defect in Å, C_Q in MHz in the perfect film in r²SCAN, the same here in r²SCAN, LAK and HSE06, and η here in r²SCAN", "rows": ["O 76 (Ga2Zn) 2.06 5.14 4.91 4.55 5.13 0.54", "Ga 26 (4 O, was 5 O) 2.17 15.4 20.8 20.9 21.8 0.73", "Zn 62 (4 O) 2.21 22.5 23.4 23.9 23.9 0.32", "Zn 50 (4 O, was 5 O) 2.27 11.7 33.9 34.5 34.2 0.21", "O 121 (Zn3, was InZn2) 2.44 1.85 3.00 2.72 3.14 0.86", "O 109 (GaZn2, was GaZn3) 2.49 3.11 4.08 3.83 4.24 0.19", "O 150 (In2Zn2) 2.53 3.94 5.40 5.07 5.61 0.69", "Zn 54 (4 O) 2.89 -20.7 -22.4 -22.7 -23.3 0.38", "O 152 (GaZn2) 2.96 4.97 5.29 4.93 5.52 0.47", "O 105 (Zn4) 3.33 -2.98 -2.88 -2.80 -2.95 0.52", "Ga 12 (4 O) 3.42 -12.9 10.4 10.3 10.6 0.57", "O 98 (InGa2) 3.42 4.83 4.39 4.07 4.62 0.32", "O 116 (GaZn2, was InGaZn2) 3.44 4.81 5.07 4.65 5.31 0.33", "Zn 48 (4 O) 3.48 23.7 24.5 25.0 24.6 0.87", "Zn 55 (3 O) 3.82 60.7 58.9 60.0 59.4 0.06", "O 101 (Zn4) 3.88 -0.95 1.58 1.55 1.61 0.63", "O 148 (GaZn3) 3.96 2.51 3.24 3.06 3.35 0.39"]}, "run_times": ["r²SCAN ground state, with core levels and field gradients, in VASP, 2 runs (153 to 154 atoms): 441 to 549 s each on 16 vCPUs (AMD EPYC, Intel Xeon).", "LAK ground state, with core levels and field gradients, in VASP (153 atoms): 463 s on 16 vCPUs (Intel Xeon).", "HSE06 ground state, with core levels and field gradients, in VASP (153 atoms): 2,427 s on 16 vCPUs (AMD EPYC)."]}